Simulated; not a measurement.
{"formula": "C8H10", "space_group": "P2_1/c", "property": "relaxed structure and formation energy", "method": {"name": "r²SCAN+rVV10", "program": "dft", "known_error": "On molecular and organic crystals with hydrogen in our tests, none with a Hubbard U, it put 14 formation energies 0.1 eV per atom below their measured enthalpies, and made volumes 5% too small, on average. Its competing phases and elements may have used any of our builds. Put on one zero, their energies agreed within 0.13 meV per atom in nine of ten, but about one magnetic run in fifty ended in another state."}, "notes": ["A learned potential took the relaxation's first steps, and DFT finished it. No distortion of lower symmetry was looked for, except any that an order of spins or orbitals brings, so the crystal may be unstable against one.", "The hull is built from a list of measured and predicted phases of these elements, in the same method. Most of those were relaxed by a learned potential and then loosely by DFT, which in a few left the potential's cell as it was.", "The formation energy leaves out zero-point energy, which matters with so much hydrogen.", "The cohesive energy is relative to free atoms, and not to free molecules.", "An organic compound can lie far above the hull and still keep, since its bonds change only over high barriers.", "The groups are judged by their atoms' distances, and leave out bonds to metals.", "A label such as C1 counts that element's sites, in the structure's order.", "The formation energy is relative to graphite and H₂ molecules.", "Our list of phases has no other structure of this formula, so none was compared.", "In a crystal of molecules, the gap in r²SCAN+rVV10 was typically 35 to 45% narrower than by G₀W₀ in our tests."], "structure": {"cell": {"a": 5.417, "b": 14.311, "c": 8.666, "beta": 115.91}, "sites": [["C", "4e", 0.012, 0.1162, 0.4154], ["C", "4e", 0.0401, 0.1786, 0.165], ["C", "4e", 0.1549, 0.1654, 0.3416], ["C", "4e", 0.1855, 0.5955, 0.7112], ["C", "4e", 0.2204, 0.6436, 0.4412], ["C", "4e", 0.2481, 0.5817, 0.1885], ["C", "4e", 0.3396, 0.6537, 0.6332], ["C", "4e", 0.3632, 0.5959, 0.3649], ["H", "4e", 0.0252, 0.1205, 0.8341], ["H", "4e", 0.1007, 0.1055, 0.5528], ["H", "4e", 0.1543, 0.2162, 0.1085], ["H", "4e", 0.1769, 0.5217, 0.6768], ["H", "4e", 0.2835, 0.6011, 0.851], ["H", "4e", 0.3346, 0.7271, 0.6676], ["H", "4e", 0.363, 0.5442, 0.1323], ["H", "4e", 0.3569, 0.1937, 0.4219], ["H", "4e", 0.4331, 0.069, 0.0551], ["H", "4e", 0.4448, 0.1324, 0.8111]], "relaxed_in": "r²SCAN+rVV10", "before_relaxation": {"source": "a measured one from the Crystallography Open Database", "space_group": "P2_1/c", "cell": {"a": 5.614, "b": 14.97, "c": 8.788, "beta": 116.46}, "sites": [["C", "4e", 0.0291, 0.1172, 0.4113], ["C", "4e", 0.0515, 0.1763, 0.1634], ["C", "4e", 0.1664, 0.1632, 0.3383], ["C", "4e", 0.1895, 0.5951, 0.7124], ["C", "4e", 0.2019, 0.644, 0.4411], ["C", "4e", 0.2232, 0.5855, 0.1902], ["C", "4e", 0.3219, 0.6548, 0.6319], ["C", "4e", 0.3386, 0.599, 0.3653], ["H", "4e", 0.009, 0.1138, 0.832], ["H", "4e", 0.1143, 0.1079, 0.5363], ["H", "4e", 0.152, 0.209, 0.114], ["H", "4e", 0.1995, 0.5302, 0.6845], ["H", "4e", 0.2809, 0.6039, 0.8409], ["H", "4e", 0.3103, 0.7182, 0.6623], ["H", "4e", 0.3276, 0.5526, 0.1416], ["H", "4e", 0.3461, 0.1871, 0.4101], ["H", "4e", 0.4789, 0.076, 0.0609], ["H", "4e", 0.4848, 0.1391, 0.8168]]}}, "values": {"formation_energy_eV_per_atom": -0.079, "energy_above_hull_meV_per_atom": 100, "cohesive_energy_eV_per_atom": 4.8, "band_gap_eV": 4.47, "gap_is_direct": false, "least_direct_gap_eV": 4.51, "density_g_per_cm3": 1.17, "volume_Å3_per_atom": 8.39, "magnetic_order": "none", "covalent_groups_of_non_metals_per_formula_unit": {"C8H10": 1}, "dimensions_of_bonding": 0, "is_polar": false, "nearest_neighbours_Å": {"C–H": 1.08, "C–C": 1.39}, "neighbours": {"C1, C2, C3, C6 and C8": "1 H at 1.08 to 1.09 Å and 2 C at 1.39 to 1.40 Å (C–C–C 120 to 121°)", "C4": "3 H at 1.09 Å and 1 C at 1.53 Å", "C5": "3 C (2 at 1.40 and 1 at 1.51 Å)", "C7": "2 H at 1.09 and 1.10 Å (107° apart) and 2 C at 1.51 and 1.53 Å (C–C–C 112°)", "H1, H2, H3, H4, H5, H6, H7, H8, H9 and H10": "1 C at 1.08 to 1.10 Å"}, "lowest_mixture_of_other_formulas": [{"formula": "CH4", "space_group": "I-43m", "share_of_atoms": 0.694, "formation_energy_eV_per_atom": -0.258, "structure_is_from": "the Materials Project"}, {"formula": "C", "share_of_atoms": 0.306}], "energy_above_that_mixture_meV_per_atom": 100}, "measured": ["Measured at 160 K: a = 5.614 Å, b = 14.970 Å, c = 8.788 Å and β = 116.46° (Yufit, Acta Crystallographica C, 2013; COD 2018826). The relaxed volume is 8.6% smaller. In the measured cell, the relaxed fractional coordinates put every atom but H within 0.16 Å of its measured place, and every H within 0.28 Å. A measured place of H is often rough, above all where it was found with X-rays, which hardly see H and put it too near the atom that it is bonded to.", "Measured: volume 9.18 Å³/atom (160 K, diffraction)."], "notes_on_the_results": {"notes": ["Its volume ends 9% smaller than in the measured structure from which it began. The calculation leaves out thermal and zero-point expansion.", "The strongest bonds, judged by their lengths, form separate C₈H₁₀ groups, and the shortest contact between those is H–H at 2.23 Å. Between atoms other than H it is C–C at 3.49 Å.", "No moments survive from a start with parallel spins.", "The band gap is indirect, from a point near k = (0.26, 0, −0.39) to Γ. The least direct gap lies at Γ. Here k is in the reciprocal axes of the conventional cell."]}, "run_times": {"relaxation_and_ground_state": ["The learned potential PET-MAD, first guess at the structure, which DFT may not use (72 atoms): 63 s on 4 vCPUs (AMD EPYC).", "r²SCAN+rVV10 single point (72 atoms, 12 k-points, spin-polarised): 13 s on 16 vCPUs (AMD EPYC).", "r²SCAN+rVV10 relaxation, 2 runs (72 atoms): 19 s (72 k-points, 2 steps) and 26 s (12 k-points, 13 steps) on 16 vCPUs (AMD EPYC).", "r²SCAN+rVV10 single point with band energies, 3 runs (72 atoms, 24 k-points): from 10 s (bands at 14 k-points) to 23 s (bands at 31 k-points) on 16 vCPUs, summing to 56 s.", "Together these used 35 vCPU-minutes."]}}